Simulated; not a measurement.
{"formula": "La2Rh4Ge3", "space_group": "Cmce", "property": "relaxed structure and formation energy", "method": {"name": "r²SCAN", "program": "dft", "known_error": "On alloys and other crystals with few anions or none in our tests, it missed measured formation enthalpies by 0.05 eV per atom and volumes by 1.5% on average. Its competing phases and elements may have used any of our builds. Put on one zero, their energies agreed within 0.13 meV per atom in nine of ten, but about one magnetic run in fifty ended in another state."}, "notes": ["The hull is built from a list of measured and predicted phases of these elements, in the same method. Most of those were relaxed by a learned potential and then loosely by DFT, which in a few left the potential's cell as it was.", "In our tests the cohesive energies of 22 transition metals missed by 0.4 eV per atom on average, and a compound carries its elements' errors in proportion.", "The states at the Fermi level are averaged over about 0.1 eV.", "A label such as Rh1 counts that element's sites, in the structure's order.", "The formation energy is relative to double hcp La, fcc Rh and diamond Ge.", "Our list of phases has no other structure of this formula, so none was compared."], "structure": {"cell": {"a": 5.772, "b": 15.51, "c": 7.281}, "sites": [["La", "8f", 0, 0.1067, 0.419], ["Rh", "8e", 0.25, 0.429, 0.25], ["Rh", "8f", 0, 0.1821, 0.0182], ["Ge", "4a", 0, 0, 0], ["Ge", "8e", 0.25, 0.2679, 0.25]], "relaxed_in": "r²SCAN", "before_relaxation": {"source": "a guess, made by putting other elements into a known structure and scaling its cell", "space_group": "Cmce", "cell": {"a": 5.921, "b": 16.062, "c": 7.043}, "sites": [["La", "8f", 0, 0.1042, 0.4246], ["Rh", "8e", 0.25, 0.4259, 0.25], ["Rh", "8f", 0, 0.1707, 0.0252], ["Ge", "4a", 0, 0, 0], ["Ge", "8e", 0.25, 0.2647, 0.25]]}}, "values": {"formation_energy_eV_per_atom": -0.872, "energy_above_hull_meV_per_atom": 79, "cohesive_energy_eV_per_atom": 5.46, "band_gap_eV": 0.0, "states_at_fermi_level_per_eV_per_atom": 0.42, "unenhanced_sommerfeld_coefficient_mJ_per_K2_per_mol_of_atoms": 1.0, "density_g_per_cm3": 9.25, "volume_Å3_per_atom": 18.11, "magnetic_order": "none", "dimensions_of_bonding": 3, "is_polar": false, "nearest_neighbours_Å": {"Rh–Ge": 2.5, "La–Rh": 2.86}, "neighbours": {"La": "8 Rh at 2.86 to 3.35 Å, 7 Ge at 3.14 to 3.47 Å and 3 La (1 at 3.52 and 2 at 3.79 Å)", "Rh1": "3 Ge (1 at 2.50 and 2 at 2.57 Å), 4 La (2 at 2.86 and 2 at 3.35 Å) and 4 Rh (2 at 2.89 and 2 at 2.98 Å)", "Rh2": "5 Ge (2 at 2.55, 2 at 2.59 and 1 at 2.83 Å), 2 Rh at 2.98 Å and 4 La (1 at 3.14, 2 at 3.15 and 1 at 3.35 Å)", "Ge1": "6 Rh (4 at 2.57 and 2 at 2.83 Å) and 6 La (4 at 3.38 and 2 at 3.47 Å) [icosahedron]", "Ge2": "5 Rh (1 at 2.50, 2 at 2.55 and 2 at 2.59 Å), 2 Ge at 2.89 Å and 4 La (2 at 3.14 and 2 at 3.42 Å)"}, "lowest_mixture_of_other_formulas": [{"formula": "LaRh2Ge2", "space_group": "I4/mmm", "share_of_atoms": 0.556, "formation_energy_eV_per_atom": -0.967, "structure_is_from": "the Materials Project"}, {"formula": "LaRh2Ge", "space_group": "Cmcm", "share_of_atoms": 0.444, "formation_energy_eV_per_atom": -0.931, "structure_is_from": "OQMD"}], "energy_above_that_mixture_meV_per_atom": 79}, "notes_on_the_results": {"notes": ["DFT reaches this structure both by itself and after a learned potential has taken the relaxation's first steps. No distortion of lower symmetry was looked for, except any that an order of spins or orbitals brings, so the crystal may be unstable against one.", "No lower state came from starting with parallel spins."]}, "run_times": {"relaxation_and_ground_state": ["The learned potential PET-MAD, first guess at the structure, which DFT may not use (18 atoms): 10 s on 4 vCPUs (AMD EPYC).", "r²SCAN single point, 3 runs (18 atoms): from 27 s (120 k-points, light settings) to 43 s (36 k-points, spin-polarised) on 4 vCPUs (Intel Xeon), summing to 1.9 min.", "r²SCAN single point, 3 runs (18 atoms): from 12 s (320 k-points) to 15 s (120 k-points, spin-polarised, light settings) on 16 vCPUs, summing to 42 s.", "r²SCAN relaxation, 2 runs (18 atoms, 5 steps): 13 s (48 k-points) and 33 s (120 k-points) on 16 vCPUs (Intel Xeon).", "r²SCAN single point with band energies (18 atoms, 160 k-points, bands at 152 k-points): 50 s on 16 vCPUs (Intel Xeon).", "Together these used 45 vCPU-minutes."]}}